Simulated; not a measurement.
{"formula": "SrCa2WO6", "space_group": "R-3", "property": "orbital make-up of the electronic states", "method": {"name": "r²SCAN, with Löwdin's projections of the states", "program": "our DFT code", "known_error": "In our tests on 61 crystals, our DFT code and VASP agreed within 0.05 eV on a centre and 1 point on a share nine times in ten, but another choice of orbitals often changes a share by 10 to 60% of itself, and typically moves a centre by 0.1 eV, or by 0.3 for an early metal's d and 0.7 for a metal's p."}, "notes": ["Our DFT code projects the states on free atoms' orbitals, made orthogonal by Löwdin's method, and our own script averages over energy, so counts and shares are approximate.", "A shell's centre is the mean energy of the middle 80% of its filled states, over all its element's atoms, and its marks are the means around their 10% and 90% points. Its count includes its share of the bonds, so a formally empty shell has one too.", "What a shell has below the lowest energy that is counted, as in the 2s bands of N, O and F, is left out, so its count can be short.", "Energies are from the valence-band top, and states are counted down to −12 eV. A shell may have gaps between its marks, so its centre is a mean and needn't be a level. Weight in a distant band can pull a mark far out, and the centre too.", "The shares of the highest filled and the lowest empty state are means over any states that are degenerate with them. Those within 0.3 eV can differ, since a flatter band nearby can outweigh that state.", "The rest of the states lies in shells that aren't named, such as most elements' outer s, or in no orbital, as between the atoms. Most metals' empty p shells aren't projected on, so their neighbours' counts and shares take in part of that weight.", "The empty d shells of Sr and Ca are projected on for the shares, and not for the counts.", "The d shells of Sr and Ca are wide enough to take in part of the neighbours' states, so their weight in the filled states can be too high.", "These states are calculated without spin–orbit coupling, which would split W 5d.", "The remaining notes are on the crystal's structure and ground state.", "In a wide-gap oxide of Ti, V, Nb, Ta, Mo or W, the gap in r²SCAN is typically 0 to 15% below the measured edge of absorption, by our tests."], "structure": {"cell": {"a": 5.913, "c": 14.068}, "sites": [["Sr", "3a", 0, 0, 0], ["Ca", "6c", 0, 0, 0.2789], ["W", "3b", 0, 0, 0.5], ["O", "18f", 0.0137, 0.2691, 0.5814]], "relaxed_in": "r²SCAN", "starting_structure": "a calculated one from the Alexandria database"}, "values": {"filled_shells": {"W 5d": {"electrons_per_atom": 3.0, "centre_eV": -3.81, "lower_mark_eV": -4.2, "upper_mark_eV": -3.4}, "O 2p": {"electrons_per_atom": 5.1, "centre_eV": -1.69, "lower_mark_eV": -3.9, "upper_mark_eV": -0.2}}, "shares_within_0.3_eV_of_the_valence_band_top_percent": {"O 2p": 95, "Ca 3d": 2, "Sr 4d": 1, "the rest": 2}, "shares_within_0.3_eV_of_the_conduction_band_bottom_percent": {"W 5d": 60, "O 2p": 21, "Sr 4d": 7, "Ca 3d": 6, "the rest": 5}, "shares_of_the_highest_filled_state_percent": {"O 2p": 96, "Ca 3d": 2, "the rest": 2}, "shares_of_the_lowest_empty_state_percent": {"W 5d": 51, "O 2p": 20, "Sr 4d": 16, "Ca 3d": 6, "the rest": 8}}, "ground_state": {"method": "r²SCAN", "program": "our DFT code", "energy_above_hull_meV_per_atom": 98, "magnetic_order": "none"}, "run_times": {"this_property": ["Our DFT code, r²SCAN single point with density of states, 2 runs (10 atoms, 5×5×5 k-mesh, 12×12×12 k-mesh for the density of states): 11 to 12 s each on 16 vCPUs (AMD EPYC).", "Of these, the runs added for the analysis of the shells (methods run: r²SCAN) used 2.9 vCPU-minutes.", "Of these, the runs added for the analysis of the band edges (methods run: r²SCAN) used 3.2 vCPU-minutes.", "A calculation may also rest on runs that weren't added for it."]}}